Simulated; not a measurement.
{"formula": "Mo2CrSi6", "space_group": "C222", "property": "orbital make-up of the electronic states", "method": {"name": "r²SCAN, with Löwdin's projections of the states", "program": "our DFT code", "known_error": "In our tests on 61 crystals, our DFT code and VASP agreed within 0.05 eV on a centre and 1 point on a share nine times in ten, but another choice of orbitals often changes a share by 10 to 60% of itself, and typically moves a centre by 0.1 eV, or by 0.3 for an early metal's d and 0.7 for a metal's p."}, "notes": ["Our DFT code projects the states on free atoms' orbitals, made orthogonal by Löwdin's method, and our own script averages over energy, so counts and shares are approximate.", "A shell's centre is the mean energy of the middle 80% of its filled states, over all its element's atoms, and its marks are the means around their 10% and 90% points. Its count includes its share of the bonds, so a formally empty shell has one too.", "Energies are from the valence-band top, and states are counted down to −17 eV. A shell may have gaps between its marks, so its centre is a mean and needn't be a level. Weight in a distant band can pull a mark far out, and the centre too.", "The shares of the highest filled and the lowest empty state are means over any states that are degenerate with them. Those within 0.3 eV can differ, since a flatter band nearby can outweigh that state.", "The rest of the states lies in shells that aren't named, such as most elements' outer s, or in no orbital, as between the atoms. Most metals' empty p shells aren't projected on, so their neighbours' counts and shares take in part of that weight.", "The remaining notes are on the crystal's structure and ground state.", "r²SCAN puts the magnetic metals Cr, Fe and Co too low in energy beside many of their compounds, so one that has been made can seem unstable, most of all where that element is among its competing phases.", "In an intermetallic compound, boride, carbide or silicide of a transition metal, the gap in r²SCAN can be too wide as well as too narrow."], "structure": {"cell": {"a": 4.505, "b": 7.878, "c": 6.486}, "sites": [["Mo", "4k", 0.25, 0.25, 0.6684], ["Cr", "2a", 0, 0, 0], ["Si", "4g", 0, 0.3383, 0], ["Si", "8l", 0.2497, 0.0807, 0.3275]], "relaxed_in": "r²SCAN", "starting_structure": "a calculated one from the Alexandria database"}, "values": {"filled_shells": {"Mo 4d": {"electrons_per_atom": 5.8, "centre_eV": -3.63, "lower_mark_eV": -8.0, "upper_mark_eV": -1.1}, "Cr 3d": {"electrons_per_atom": 5.6, "centre_eV": -2.47, "lower_mark_eV": -6.1, "upper_mark_eV": -0.8}, "Si 3p": {"electrons_per_atom": 2.6, "centre_eV": -5.53, "lower_mark_eV": -10.9, "upper_mark_eV": -2.5}}, "shares_within_0.3_eV_of_the_valence_band_top_percent": {"Mo 4d": 43, "Cr 3d": 35, "Si 3p": 13, "the rest": 9}, "shares_within_0.3_eV_of_the_conduction_band_bottom_percent": {"Cr 3d": 39, "Mo 4d": 32, "Si 3p": 19, "the rest": 9}, "shares_of_the_highest_filled_state_percent": {"Mo 4d": 67, "Si 3p": 16, "Cr 3d": 3, "the rest": 13}, "shares_of_the_lowest_empty_state_percent": {"Mo 4d": 64, "Si 3p": 31, "the rest": 5}}, "ground_state": {"method": "r²SCAN", "program": "our DFT code", "energy_above_hull_meV_per_atom": 49, "magnetic_order": "none"}, "run_times": {"this_property": ["Our DFT code, r²SCAN single point with density of states (9 atoms, 320 k-points, 1,764-point k-mesh for the density of states): 18 s on 16 vCPUs (AMD EPYC)."]}}